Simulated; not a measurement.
{"formula": "Tl2PuO2Cl4", "space_group": "C2/m", "property": "magnetic ground state among collinear orders", "method": {"name": "r²SCAN+rVV10", "program": "dft", "known_error": "On compounds of Ce, Yb and the actinides in our tests, it told rightly whether a magnet has a net moment or is an antiferromagnet in 29 of 41, and gave moments to 30 of 43 that have no magnetic order."}, "notes": ["The moments are spins alone, and a site's is that within a sphere whose radius is about 0.4 of its atom's shortest bond.", "The values with spin–orbit coupling rest on a further run, with no atom moved and the spins started along c. All the others leave it out. A small change in an actinide's spin doesn't show that the coupling matters little.", "A partly filled 5f shell has several states in r²SCAN, and a calculation can end in one that is up to 0.1 eV per atom above the lowest, with another gap and another ranking of the magnetic orders.", "The moments on plutonium are the spins alone, without the orbital moment, which opposes the spin and is usually as large or larger. The real moments on plutonium, and their order, may be quite different, or they may vanish.", "r²SCAN puts the filled 5f levels of plutonium too high and the empty ones too low, so the real gap may be much wider than r²SCAN's, as it was by 1.5 to 2 eV in our tests of three dioxides."], "caution": "Some of these results are doubtful; see the notes after them.", "values": {"magnetic_order": "ferromagnetic", "kind_of_order_is_decided_in_this_method": false, "net_moment_μB_per_formula_unit": 2.0, "magnetisation_T": 0.11, "site_moments_μB": {"Pu": 1.62, "O": -0.1}, "with_spin_orbit": {"sizes_of_spin_moments_μB": {"Pu": 1.49}, "net_spin_moment_μB_per_formula_unit": 1.87}, "without_it_on_the_same_k_points": {"sizes_of_spin_moments_μB": {"Pu": 1.62}, "net_spin_moment_μB_per_formula_unit": 2.0}, "list_of_orders": [{"order": "spins opposed in none of the Pu–Pu pairs at 5.36 Å and half at 6.69 Å", "energy_meV_per_magnetic_atom": -0.1}, {"order": "spins opposed in none of the Pu–Pu pairs at 5.36 Å and all at 6.69 Å", "energy_meV_per_magnetic_atom": -0.1}, {"order": "parallel spins", "energy_meV_per_magnetic_atom": 0}, {"order": "spins opposed in all of the Pu–Pu pairs at 5.36 Å and none at 6.69 Å", "energy_meV_per_magnetic_atom": 0.1}]}, "structure": {"cell": {"a": 11.096, "b": 7.478, "c": 5.362, "beta": 84.8}, "sites": [["Tl", "4i", 0.3452, 0, 0.2836], ["Pu", "2a", 0, 0, 0], ["O", "4i", 0.1189, 0, 0.7656], ["Cl", "8j", 0.1152, 0.2585, 0.2266]], "relaxed_in": "r²SCAN+rVV10", "starting_structure": "a calculated one, made by putting other elements into a structure from the Materials Project or the Crystallography Open Database and relaxing it with the learned potential PET-OMat"}, "ground_state": {"method": "r²SCAN+rVV10", "program": "dft", "energy_above_hull_meV_per_atom": 76}, "notes_on_the_results": {"notes": ["By their coarse meshes of k-points, the list's energies can be several meV off.", "The lowest orders that were compared lie within 1 meV per magnetic atom of each other, so in this method the crystal would order only below about 10 K, if at all, unless other pairs of spins couple more strongly.", "The magnetic order is undecided, since the lowest states are too close to rank with confidence. One of them has opposed spins and no net moment, and the values are for another.", "This is the lowest state found from 11 collinear starts. The list's distances and energies, per Pu, are from rougher runs with fewer k-points, on the structure relaxed from parallel spins. With the full k-points, and relaxed only where that promised a gain, the best other state lies 0.1 meV per Pu higher. The gap depends on the order: in r²SCAN+rVV10 and on the same k-points, another state, with opposed spins and no net moment, has a gap that is 0.06 eV wider. The list leaves out further states, from +0.2 up."]}}